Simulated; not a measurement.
{"material": "amorphous Ti₀.₉Sr₀.₁O₁.₉ on GaN", "family": "amorphous insulators on GaN and silicon carbide", "design": {"channel": "GaN", "host": "Ti", "guest": "Sr", "share": 0.1, "nitrogen": 0}, "what": "one cell of amorphous Ti₀.₉Sr₀.₁O₁.₉", "formula": "Sr4Ti32O68", "method": "Quenched from the melt with the learned potential PET-MAD, which also gave the vibrations, and relaxed with its cell in r²SCAN (our DFT code). The gap with vibrations is from one snapshot, so its difference from the gap at rest is noisy. A gap is at Γ. It passes over one filled level for every 20 anions, and up to as many empty ones that are spread over fewer than ten atoms. The number of empty levels that are passed over is 0 in r²SCAN, 0 in HSE06, and in dielectric-dependent PBE0 0 at rest and 1 in the snapshot. So those four gaps may not all end on the same level. With no empty level passed over in each, and the same filled ones, the gaps would be 3.32, 4.52, 5.15 and 4.84 eV. Our DFT code is version 0.2.0, and VASP is version 6.6.1, in our patched build r10. PET-MAD gives forces in two ways, as the gradient of its energy and by a quicker direct prediction, which needn't agree with it. This cell was quenched with the gradient, and the glasses in the method's own check against measurements with the direct forces. The optical permittivity is from r²SCAN in VASP.", "check_against_measurements": {"summary": "Barriers for holes were compared with 18 photoemission values from three groups, mostly of simple oxides on GaN. A change of insulator within one group's values was 0.63 eV off, against 1.03 eV for predicting no change, but among the metal oxides alone it was hardly better than predicting no change. Barriers for electrons failed the same check (1.6 eV off, no better than no change), and oxynitrides, the interface's own dipole and the other properties are unchecked.", "properties": {"barrier for holes": {"bar": "missed, with an error in a change of 0.63 eV, where 0.5 was allowed and predicting no change gives 1.03", "least_change_taken_as_resolved": "0.65 eV"}}, "failed": {"barrier for electrons": "an error in a change of 1.63 eV, against a bar of 0.50 and 1.60 for predicting no change"}}, "known_limit": "Against 12 measured cases on GaN and SiC, ten of this method's conduction edges were within about 0.8 eV, as often high as low. MgO's was about 3 eV too low, and that of an oxide of Al and Ti 1.5 eV too high. So a change in the barrier for electrons between insulators was no better than predicting none.", "caveats": ["By our own rule, a cell is partly crystallised if its cations' strongest Bragg peak is over half a perfect crystal's. Glassy ones have 0.15 to 0.4 of it, and some lie between.", "The hybrid's gaps of these glasses can miss those of real films by about 2 eV either way. Silica's is 9.9 eV against a measured 8.9 (Afanas'ev and Stesmans, 2000), and MgO's barriers on GaN are 2.3 eV for holes and 0.1 for electrons, against a measured 1.2 and 2.8 (Supardan and colleagues, 2019)."], "quench_ps": 14.4, "partly_crystallised": false, "density_g_cm3": 3.271, "optical_permittivity_zz": 4.235, "gap_ev": {"r2scan": 3.321, "hse06": 4.516, "dielectric_dependent_pbe0": 5.149, "dielectric_dependent_pbe0_with_vibrations": 4.909}, "cations": {"Sr": {"anions_around": 7.5, "median_bond_angstrom": 2.649}, "Ti": {"anions_around": 5.062, "median_bond_angstrom": 1.891}}, "largest_force_left_ev_angstrom": 0.029, "structure_from_learned_potential": {"lattice_angstrom": [[11.619, 0.0, 0.0], [0.0, 11.619, 0.0], [0.0, 0.0, 11.619]], "sites_fractional": [["Ti", 0.4999, 0.6592, 0.9305], ["O", 0.3305, 0.3448, 0.9475], ["O", 0.7117, 0.1442, 0.3336], ["Ti", 0.8625, 0.3224, 0.4801], ["O", 0.6172, 0.436, 0.7089], ["O", 0.3779, 0.5093, 0.6303], ["O", 0.0579, 0.743, 0.7766], ["Ti", 0.1547, 0.705, 0.4046], ["O", 0.5989, 0.6531, 0.8065], ["O", 0.8039, 0.9078, 0.4969], ["O", 0.1779, 0.373, 0.3098], ["O", 0.9977, 0.5172, 0.2003], ["O", 0.4925, 0.2795, 0.3304], ["O", 0.1326, 0.5506, 0.6554], ["Ti", 0.5587, 0.1365, 0.3603], ["Sr", 0.1344, 0.1588, 0.581], ["Ti", 0.4939, 0.8649, 0.2609], ["O", 0.3285, 0.4653, 0.1578], ["Ti", 0.4165, 0.7728, 0.5436], ["Ti", 0.6753, 0.2781, 0.6985], ["O", 0.8557, 0.8696, 0.917], ["Ti", 0.4566, 0.0856, 0.6432], ["Ti", 0.8141, 0.0054, 0.8414], ["O", 0.3292, 0.7355, 0.7084], ["O", 0.1941, 0.5468, 0.8578], ["O", 0.1003, 0.8402, 0.3308], ["O", 0.0613, 0.5714, 0.4212], ["Ti", 0.5204, 0.5551, 0.6991], ["O", 0.5691, 0.5645, 0.0274], ["O", 0.8248, 0.4398, 0.0456], ["O", 0.5231, 0.0156, 0.2614], ["O", 0.2865, 0.2038, 0.1511], ["Ti", 0.31, 0.8902, 0.7516], ["Ti", 0.8726, 0.1353, 0.3099], ["O", 0.4477, 0.0882, 0.9965], ["Ti", 0.9378, 0.2698, 0.8506], ["O", 0.6085, 0.754, 0.2258], ["O", 0.9084, 0.936, 0.717], ["Ti", 0.167, 0.4977, 0.22], ["Sr", 0.7165, 0.3287, 0.1808], ["O", 0.7693, 0.5694, 0.2534], ["Sr", 0.689, 0.7277, 0.4394], ["Ti", 0.9088, 0.5743, 0.328], ["Ti", 0.2855, 0.4894, 0.985], ["Ti", 0.1751, 0.2179, 0.2691], ["O", 0.1727, 0.9437, 0.7007], ["Ti", 0.2792, 0.5817, 0.7199], ["O", 0.5326, 0.0888, 0.5016], ["O", 0.8597, 0.5002, 0.4644], ["Ti", 0.0009, 0.5152, 0.5644], ["Ti", 0.8553, 0.0279, 0.5846], ["Ti", 0.5169, 0.9697, 0.923], ["Ti", 0.973, 0.4541, 0.03], ["O", 0.8917, 0.7253, 0.3713], ["O", 0.0095, 0.9774, 0.5377], ["O", 0.9304, 0.9821, 0.3088], ["O", 0.7468, 0.683, 0.0375], ["O", 0.0142, 0.2108, 0.7435], ["O", 0.0019, 0.3611, 0.5575], ["O", 0.9291, 0.8015, 0.1462], ["O", 0.2106, 0.637, 0.2738], ["O", 0.5662, 0.4966, 0.2378], ["O", 0.2853, 0.7136, 0.4837], ["O", 0.918, 0.5666, 0.6941], ["O", 0.3282, 0.1502, 0.6405], ["O", 0.3661, 0.8485, 0.1786], ["O", 0.0011, 0.2847, 0.0153], ["Ti", 0.8809, 0.7503, 0.0082], ["O", 0.5387, 0.6715, 0.5828], ["O", 0.0551, 0.0127, 0.0896], ["O", 0.0215, 0.1839, 0.232], ["O", 0.7669, 0.0934, 0.699], ["O", 0.0461, 0.7677, 0.5363], ["O", 0.3942, 0.9155, 0.6007], ["O", 0.727, 0.3008, 0.5525], ["O", 0.2877, 0.8783, 0.9066], ["O", 0.6653, 0.9986, 0.8969], ["O", 0.3436, 0.6492, 0.0132], ["O", 0.8956, 0.1558, 0.4827], ["O", 0.5094, 0.3054, 0.1044], ["O", 0.9824, 0.4321, 0.864], ["O", 0.5503, 0.1943, 0.72], ["Ti", 0.4557, 0.3941, 0.2246], ["Ti", 0.055, 0.8834, 0.176], ["O", 0.4965, 0.8173, 0.9756], ["O", 0.784, 0.3064, 0.8113], ["O", 0.9609, 0.6201, 0.952], ["O", 0.2065, 0.1418, 0.3874], ["Ti", 0.6549, 0.6219, 0.157], ["O", 0.4476, 0.9828, 0.7839], ["Ti", 0.3878, 0.2269, 0.0391], ["Ti", 0.9556, 0.8716, 0.4233], ["Ti", 0.0435, 0.8584, 0.6692], ["Sr", 0.7602, 0.5182, 0.8567], ["O", 0.1457, 0.4738, 0.0566], ["O", 0.8631, 0.3104, 0.3278], ["O", 0.8942, 0.114, 0.922], ["O", 0.1544, 0.799, 0.0903], ["Ti", 0.0369, 0.588, 0.8023], ["O", 0.4913, 0.8206, 0.4111], ["O", 0.8279, 0.1424, 0.1493], ["Ti", 0.9647, 0.1419, 0.0782], ["Ti", 0.3015, 0.798, 0.0426], ["O", 0.4121, 0.5541, 0.8331]]}, "structure_after_r2scan": {"lattice_angstrom": [[11.883, 0.126, -0.208], [0.126, 10.702, 0.034], [-0.208, 0.034, 11.86]], "sites_fractional": [["Ti", 0.5051, 0.6494, 0.9262], ["O", 0.3382, 0.3288, 0.9657], ["O", 0.7047, 0.187, 0.3247], ["Ti", 0.8504, 0.3392, 0.4876], ["O", 0.6276, 0.4384, 0.7106], ["O", 0.3766, 0.488, 0.6356], ["O", 0.073, 0.75, 0.7811], ["Ti", 0.1441, 0.6887, 0.4067], ["O", 0.593, 0.6631, 0.804], ["O", 0.7984, 0.8894, 0.5002], ["O", 0.168, 0.3406, 0.3018], ["O", 0.9945, 0.5099, 0.1923], ["O", 0.483, 0.3224, 0.367], ["O", 0.1315, 0.5395, 0.6635], ["Ti", 0.5628, 0.1721, 0.378], ["Sr", 0.1328, 0.1643, 0.5677], ["Ti", 0.4894, 0.8879, 0.2634], ["O", 0.3204, 0.46, 0.1681], ["Ti", 0.4076, 0.7728, 0.5343], ["Ti", 0.6838, 0.2637, 0.6975], ["O", 0.833, 0.8274, 0.8774], ["Ti", 0.4546, 0.0983, 0.6391], ["Ti", 0.8107, 0.9926, 0.8261], ["O", 0.3305, 0.7283, 0.7094], ["O", 0.2033, 0.5372, 0.8634], ["O", 0.0808, 0.8296, 0.3266], ["O", 0.0497, 0.547, 0.413], ["Ti", 0.5174, 0.5507, 0.7], ["O", 0.5994, 0.5704, 0.0275], ["O", 0.8299, 0.4379, 0.0261], ["O", 0.5103, 0.0511, 0.2804], ["O", 0.303, 0.1817, 0.1717], ["Ti", 0.3067, 0.8942, 0.7488], ["Ti", 0.8629, 0.143, 0.3066], ["O", 0.4768, 0.0873, 0.0159], ["Ti", 0.9446, 0.2512, 0.8493], ["O", 0.6175, 0.7947, 0.2292], ["O", 0.9162, 0.9315, 0.7093], ["Ti", 0.1622, 0.4784, 0.2212], ["Sr", 0.714, 0.3396, 0.1579], ["O", 0.7596, 0.5536, 0.2441], ["Sr", 0.6778, 0.6959, 0.4341], ["Ti", 0.9017, 0.5351, 0.3191], ["Ti", 0.2811, 0.4801, 0.9977], ["Ti", 0.1689, 0.1697, 0.2576], ["O", 0.1752, 0.9485, 0.6808], ["Ti", 0.2817, 0.5639, 0.7235], ["O", 0.5487, 0.1031, 0.5129], ["O", 0.8447, 0.5243, 0.4826], ["Ti", 0.991, 0.5378, 0.5693], ["Ti", 0.8562, 0.0206, 0.576], ["Ti", 0.5232, 0.9786, 0.9132], ["Ti", 0.9744, 0.4505, 0.0284], ["O", 0.8794, 0.7118, 0.3476], ["O", 0.0024, 0.9683, 0.5268], ["O", 0.8882, 0.9763, 0.3111], ["O", 0.7754, 0.7152, 0.0724], ["O", 0.0147, 0.1886, 0.7417], ["O", 0.9856, 0.3655, 0.5658], ["O", 0.9556, 0.8981, 0.0924], ["O", 0.2096, 0.6235, 0.2863], ["O", 0.5474, 0.5544, 0.2505], ["O", 0.268, 0.7154, 0.4933], ["O", 0.923, 0.5798, 0.704], ["O", 0.3323, 0.1772, 0.6181], ["O", 0.3733, 0.8692, 0.1636], ["O", 0.9992, 0.2605, 0.0194], ["Ti", 0.894, 0.7685, 0.0041], ["O", 0.5283, 0.6654, 0.5776], ["O", 0.1207, 0.0396, 0.1367], ["O", 0.0012, 0.1781, 0.2411], ["O", 0.7637, 0.0883, 0.6892], ["O", 0.0267, 0.7358, 0.5374], ["O", 0.3975, 0.9217, 0.6026], ["O", 0.7192, 0.3062, 0.5526], ["O", 0.2785, 0.8799, 0.8996], ["O", 0.6678, 0.9992, 0.8819], ["O", 0.3588, 0.639, 0.015], ["O", 0.8835, 0.159, 0.4732], ["O", 0.5129, 0.319, 0.1408], ["O", 0.9954, 0.4218, 0.8668], ["O", 0.5536, 0.1973, 0.7292], ["Ti", 0.4557, 0.4269, 0.2469], ["Ti", 0.0899, 0.8824, 0.1727], ["O", 0.4915, 0.8196, 0.967], ["O", 0.7963, 0.3002, 0.8057], ["O", 0.9721, 0.6249, 0.9575], ["O", 0.1935, 0.0917, 0.3786], ["Ti", 0.6604, 0.6497, 0.1576], ["O", 0.4308, 0.0026, 0.7884], ["Ti", 0.4017, 0.2218, 0.0733], ["Ti", 0.933, 0.8533, 0.4104], ["Ti", 0.0466, 0.8537, 0.6593], ["Sr", 0.77, 0.5347, 0.8432], ["O", 0.1443, 0.4584, 0.0602], ["O", 0.8678, 0.3549, 0.3324], ["O", 0.8985, 0.0841, 0.9209], ["O", 0.1696, 0.7801, 0.087], ["Ti", 0.0482, 0.583, 0.8064], ["O", 0.4718, 0.8154, 0.4011], ["O", 0.8238, 0.143, 0.1413], ["Ti", 0.96, 0.115, 0.0863], ["Ti", 0.3125, 0.8018, 0.0342], ["O", 0.4217, 0.5389, 0.833]]}, "run_times": ["r²SCAN and HSE06 on the channel's crystal in our DFT code (4 atoms): 11 s on 16 vCPUs (Intel Xeon).", "melt and quench of the insulator on the channel with PET-MAD, 10 runs (287 atoms): 1,360 to 2,589 s each on 16 vCPUs (AMD EPYC).", "r²SCAN relaxation of the stack in our DFT code, 10 runs (377 atoms): 445 to 1,117 s each on 16 vCPUs (AMD EPYC, Intel Xeon).", "melt, quench and vibrations of the glass with PET-MAD, on its energy's gradient, 6 runs (104 atoms): 3,593 to 3,742 s each on 4 vCPUs (AMD EPYC).", "r²SCAN relaxation of the glass in our DFT code, 6 runs (104 atoms): 168 to 814 s each on 16 vCPUs (AMD EPYC).", "levels of the glass in our DFT code, once with HSE06 and twice with dielectric-dependent PBE0, 6 runs (104 atoms): 226 to 487 s each on 16 vCPUs (AMD EPYC, Intel Xeon)."]}